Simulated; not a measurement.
{"formula": "MoS2", "space_group": "P6_3/mmc", "property": "a dopant's or impurity's charge states, levels and formation energy", "of": {"defect": "Sb on S's site"}, "series": ["Guests on S's site in MoS2 (P6_3/mmc)", "Sb on S's site in different crystals"], "results": {"r²SCAN+rVV10": {"method": {"name": "r²SCAN+rVV10 supercell at one k-point, searched from several starting structures in PBEsol, corrected for its size, and set against HSE06's band edges, with the energies of the states that are stable or nearly so from a larger supercell of 114 atoms at four k-points", "program": "VASP 6.6.1 for the supercells and the alignment of the band edges, and our DFT code for the host's permittivities, gap in HSE06 and competing phases, with our own scripts for the search, the relaxations and the size correction", "known_error": "As it's run here, 23 levels of single acceptors were 0.20 eV from measured ones on average, or 48% of their mean depth, and mostly too deep. It gave no value for 1 more, which may be the harder ones. The tests of the method as it's run here weren't blind: the calculation, and our rules for which values count, were refined after results on those cases had been seen, though nothing was fitted to them. With earlier builds and no larger supercell, a blind test missed our pass mark on 15 acceptors, whose depths were 0.20 eV from measured ones on average (75% of the mean depth), and mostly too large. Formation energies were checked only for 8 interstitial 3d metals in Si, and were 0.43 eV (16%) from measured ones on average, and mostly too low.", "formation_energies": "They are VASP's, all shifted by under 0.01 eV, which is our DFT code's difference from it on single points at a charge of −1, each with its own elements. That is because VASP's PAW files here are lighter."}, "values": {"host_band_gap_in_HSE06_eV": 1.48, "stable_charges": [0, -1], "transition_levels": [{"charges": "0/-1", "rests_on": "a hydrogen-like model with r²SCAN's band mass", "above_valence_band_eV": 0.09, "below_conduction_band_eV": 1.39, "kind": "shallow acceptor"}], "formation_energy_with_fermi_level_at_valence_band_top_eV": {"0": 1.27, "-1": 1.35}, "formation_energy_with_fermi_level_in_mid_gap_eV": 0.62, "growth_for_these_energies": {"favours_the_defect": "most", "chemical_potentials_from_elements_at_0_K_eV": {"Sb": -0.04, "S": -1.44}, "in_equilibrium_with": ["solid MoSb₂S from the Materials Project", "solid Mo₂SbS₂ from the Materials Project"]}}, "bader_charges": {"method": "Bader's partition of r²SCAN+rVV10's density in our DFT code, on VASP's structures and spins, in units of e. They are usually much smaller than formal charges.", "by_the_cell's_charge": {"−1": {"guest": 0.14, "atom_that_it_replaces": -0.66, "nearest_neighbours": [{"element": "Mo", "count": 3, "mean_charge": 1.11, "in_the_perfect_crystal": 1.32}, {"element": "S", "count": 9, "mean_charge": -0.71, "in_the_perfect_crystal": -0.66}]}}}, "second_code": {"method": "Our DFT code repeated the stable states in r²SCAN+rVV10 as single points on VASP's structures and spins, with its own PAW files and its own energies of the elements. It then searched each for a lower electronic state, with the spin free and the atoms held. The structures, the band edges, any change in a larger supercell and any hydrogen-like estimate are taken from the first calculation, so those aren't checked.", "formation_energy_from_the_elements_in_mid_gap": {"VASP_eV": 2.02, "dft_eV": 2.02, "difference_as_percent": 0.0}, "search_by_charge": {"−1": "It found no state more than 0.05 eV lower."}}}, "HSE06": {"method": {"name": "HSE06 supercell at one k-point, with the atoms relaxed from where r²SCAN+rVV10 left them after a search in PBEsol, and corrected for its size, with r²SCAN+rVV10's changes of energy in a larger supercell of 114 atoms at four k-points", "program": "Our DFT code, after the semilocal runs in VASP 6.6.1, with our own scripts for the search, the relaxations and the size correction", "known_error": "As it's run here, 22 levels of single acceptors were 0.12 eV from measured ones on average, or 29% of their mean depth. It gave no value for 2 more, which may be the harder ones. The tests of the method as it's run here weren't blind: the calculation, and our rules for which values count, were refined after results on those cases had been seen, though nothing was fitted to them."}, "values": {"host_band_gap_eV": 1.35, "stable_charges": [0, -1], "transition_levels": [{"charges": "0/-1", "rests_on": "a hydrogen-like model with r²SCAN's band mass", "above_valence_band_eV": 0.09, "below_conduction_band_eV": 1.26, "kind": "shallow acceptor"}]}}, "DD-RSH-CAM": {"method": {"name": "DD-RSH-CAM supercell at one k-point, with the atoms relaxed from where r²SCAN+rVV10 left them after a search in PBEsol, and corrected for its size, with r²SCAN+rVV10's changes of energy in a larger supercell of 114 atoms at four k-points", "program": "Our DFT code, after the semilocal runs in VASP 6.6.1, with our own scripts for the search, the relaxations and the size correction", "known_error": "As it's run here, 20 levels of single acceptors were 0.53 eV from measured ones on average, or 122% of their mean depth, and mostly too deep. We count that as a miss. It gave no value for 4 more, which may be the harder ones. The tests of the method as it's run here weren't blind: the calculation, and our rules for which values count, were refined after results on those cases had been seen, though nothing was fitted to them."}, "values": {"host_band_gap_eV": 1.38, "stable_charges": [0, -1], "transition_levels": [{"charges": "0/-1", "rests_on": "a hydrogen-like model with r²SCAN's band mass", "above_valence_band_eV": 0.09, "below_conduction_band_eV": 1.29, "kind": "shallow acceptor"}]}}}, "agreement": "The functionals r²SCAN+rVV10, HSE06 and DD-RSH-CAM agree that this defect can turn negative (an acceptor level), and that it is stable at a charge of 0 and −1. A level counts here however deep it is, and needn't dope the crystal. The one level that can be compared is (0/−1): r²SCAN+rVV10, HSE06 and DD-RSH-CAM make it shallow by the same hydrogen-like model, and differ by 1% of the gap. These results aren't independent: the hybrids start from r²SCAN+rVV10's structures and spins, or from each other's, and try no other charge, and r²SCAN+rVV10 takes HSE06's band edges.", "formation_energy_from_the_elements_in_mid_gap": {"about": "The guest comes from its element at 0 K, and any atom that it replaces returns to its own, so no compound limits their chemical potentials. The Fermi level is in the middle of HSE06's gap, and each method has its own lowest charge there. The elements have r²SCAN's structures and magnetic orders in each method, but for weak moments and moves worth under 0.05 eV, and any change that r²SCAN found in a larger supercell is added in each. Unless it's noted otherwise, the r²SCAN and rev-vdW-DF2 values are VASP's, shifted by our DFT code's difference from it on single points in r²SCAN. The HSE06 value comes from the same code and supercells as its levels, with no dispersion forces. The rev-vdW-DF2 value comes from single points in VASP on r²SCAN's structures and spins, at each charge within 0.5 eV of the lowest in r²SCAN. HSE06's and rev-vdW-DF2's formation energies haven't been checked against measurements.", "r²SCAN+rVV10": {"program": "VASP, shifted towards our DFT code", "charge": -1, "energy_eV": 2.02}, "HSE06": {"program": "our DFT code", "charge": -1, "energy_eV": 1.87, "by_charge_with_fermi_level_at_valence_band_top_eV": {"−1": 2.55}}, "rev-vdW-DF2": {"program": "VASP, shifted towards our DFT code", "charge": -1, "energy_eV": 1.88}, "agreement": {"on_the_sign": "they agree", "spread_eV": 0.15, "spread_as_percent_of_the_mean_size": 8}}, "explaining_quantities": {"about": "These are for the first supercell, and the charges that came out stable, except those whose energy is only an estimate. Each functional relaxes from the last one's structure, and stops once it's predicted to gain under 8 meV more (16 in r²SCAN, after its first step), so distances may be a few hundredths of an Å off its own minimum, or still the last one's. One k-point can split bonds that should be equal, by as much as 6% for a soft centre in a narrow gap, and so a splitting of that size doesn't show a real distortion. A guest's move off its site may be false too. Orbitals are Kohn–Sham ones at the supercell's one k-point, which misses the band edges, and count from that functional's own valence-band top with no correction for the cell's charge, so they aren't transition levels. The nearest atoms needn't all be bonded.", "host_band_edges_on_r²SCAN+rVV10's_structure_with_the_mean_potentials_aligned": {"r²SCAN+rVV10": {"valence_band_top_eV": 0.0, "conduction_band_bottom_eV": 1.02}, "HSE06": {"valence_band_top_eV": -0.29, "conduction_band_bottom_eV": 1.19}}, "host_static_permittivity_in_r²SCAN_principal_values": [5.8, 14.8, 14.8], "r²SCAN+rVV10": {"moments_and_shares": "within VASP's atomic spheres", "nearest_atoms_of_the_replaced_atom_Å": {"Mo": [2.4, 2.4, 2.4]}, "by_charge": {"-1": {"no_atom_moved_in_this_functional": true, "nearest_atoms_Å": {"Mo": [2.73, 2.74, 2.74], "S": [3.2, 3.2, 3.21, 3.21, 3.22, 3.22, 3.29, 3.3, 3.3]}, "guest_off_its_site_Å": 0.38, "largest_move_of_a_host_atom_Å": 0.08, "the_cell's_moment_μB": 0, "highest_filled_orbital": {"eV": -0.02, "percent_on_the_guest": 5}, "lowest_empty_orbital": {"eV": 1.27, "percent_on_the_guest": 0}}}}, "HSE06": {"moments_and_shares": "Hirshfeld's and Voronoi's, in our DFT code", "nearest_atoms_of_the_replaced_atom_Å": {"Mo": [2.39, 2.39, 2.39]}, "by_charge": {"-1": {"nearest_atoms_Å": {"Mo": [2.69, 2.7, 2.7], "S": [3.2, 3.2, 3.21, 3.21, 3.21, 3.22, 3.35, 3.36, 3.36]}, "guest_off_its_site_Å": 0.35, "largest_move_of_a_host_atom_Å": 0.08, "the_cell's_moment_μB": 0, "highest_filled_orbital": {"eV": -0.03, "percent_on_the_guest": 6}, "lowest_empty_orbital": {"eV": 1.63, "percent_on_the_guest": 0}}}}, "DD-RSH-CAM": {"moments_and_shares": "Hirshfeld's and Voronoi's, in our DFT code", "nearest_atoms_of_the_replaced_atom_Å": {"Mo": [2.39, 2.39, 2.39]}, "by_charge": {"-1": {"no_atom_moved_in_this_functional": true, "nearest_atoms_Å": {"Mo": [2.72, 2.73, 2.72], "S": [3.2, 3.2, 3.21, 3.21, 3.22, 3.22, 3.32, 3.33, 3.33]}, "guest_off_its_site_Å": 0.38, "largest_move_of_a_host_atom_Å": 0.08, "the_cell's_moment_μB": 0, "highest_filled_orbital": {"eV": -0.02, "percent_on_the_guest": 6}, "lowest_empty_orbital": {"eV": 1.65, "percent_on_the_guest": 0}}}}}, "structure": {"host": {"relaxed_in": "r²SCAN+rVV10", "relaxed_by": "our DFT code", "cell": {"a": 3.173, "c": 12.436}, "sites": [["Mo", "2c", "1/3", "2/3", 0.25], ["S", "4f", "1/3", "2/3", 0.6249]], "starting_structure": "a measured one from the Crystallography Open Database"}, "defect_in_r²SCAN+rVV10": {"supercell_vectors_Å": [[9.52, 0.0, 0.0], [4.76, 8.244, 0.0], [0.0, 0.0, 12.436]], "the_16_nearest_atoms_from_the_guest_by_charge_Å": {"-1": [["Mo", -1.61, -0.93, 2.0], ["Mo", 0.0, 1.87, 2.0], ["Mo", 1.62, -0.94, 2.0], ["S", 1.58, 2.75, 0.44], ["S", 3.17, -0.01, 0.43], ["S", -3.18, -0.01, 0.43], ["S", -1.6, 2.75, 0.44], ["S", -1.59, -2.76, 0.43], ["S", 1.59, -2.77, 0.44], ["S", 0.0, 1.83, -2.74], ["S", 1.59, -0.93, -2.73], ["S", -1.59, -0.93, -2.73], ["S", 0.0, -0.01, 3.48], ["Mo", 3.18, 1.83, 1.98], ["Mo", -3.18, 1.83, 1.98], ["Mo", 0.0, -3.68, 1.99]]}}}, "notes": {"on all the methods": ["Charges from +1 to −1 were calculated, in a supercell of 54 atoms whose images lie 9.5 Å apart. There, at one mean-value k-point, away from Γ, VASP relaxed 22 defect structures with PBEsol, and then, with r²SCAN+rVV10, the best at each charge that the defect held. A relaxation stops, often at its first step in the second functional, once it is predicted to gain under 4 meV more in the first or 8 meV in the second (16 after its first step), and that gain is counted. One that runs out of steps may have up to 50 meV left. The size correction (after Kumagai and Oba) uses a static permittivity of 5.8 to 14.8 by axis. That correction takes the crystal as uniform, and served for the search's comparisons of sites, structures and spins in PBEsol and r²SCAN+rVV10, and for relaxation energies. For the formation energies and levels it was then replaced, in each functional and supercell, by a like correction for a Gaussian charge in a stack of dielectric slabs, one for each layer, with 0.7 Å of vacuum between them and the same overall permittivities. That includes a dipole across the nearest gap between layers, whose size was matched to the far atoms' potentials. None of the tests against measurements used the slabs. Of the structures in PBEsol, 12 began from random distortions, at charges of +1, 0 and −1. Where PBEsol left other forms near the best there, the lowest few were relaxed in r²SCAN+rVV10 too. That stage found no clearly lower state that is counted.", "Each layer's mean position in its plane was held, since in a supercell one defect can make whole layers slide, as it couldn't in a large crystal.", "Only the nearest neighbours are listed, so longer bonds may be left out.", "Every value leaves out spin–orbit coupling, which in r²SCAN+rVV10 hardly changes the host's gap.", "The host was relaxed with its symmetry kept. On a coarser k-mesh that both codes took, VASP's gap with the supercell's PAW files differs from our DFT code's in HSE06 by +0.013 eV (+0.9%), and in DD-RSH-CAM by +0.011 eV (+0.7%).", "DD-RSH-CAM's share of exact exchange comes from the electronic permittivity in r²SCAN, and wasn't made self-consistent. Fitted to the screening in the random-phase approximation on r²SCAN's bands, its inverse range is 1.39 Å⁻¹.", "The search can still miss a lower structure. In 91 settled defects of a random sample, twelve further random starting structures at each charge that they held lowered the least energy at some Fermi level by over 0.1 eV in 11, in r²SCAN's first supercell. The median of those falls was 0.4 eV (17% of the gap), and the largest 1.9 eV. Counting unstable charges too, 27 of 424 states fell by over 0.1 eV. This record's values include no such further random structures.", "To scale any error here, 0.1 eV is 6.8% of this crystal's gap in HSE06. The tests and other runs of ours that the methods' notes cite mostly used earlier builds of the programs."], "on r²SCAN+rVV10": ["Aligned by the mean electrostatic potential, HSE06's valence-band top lies 0.29 eV below r²SCAN+rVV10's, and its conduction-band bottom 0.17 eV above r²SCAN+rVV10's, whose gap is 1.02 eV with the supercell's settings. Unless it is said below, a deep level stays put while those edges move, so its depth changes by that edge's shift.", "With r²SCAN+rVV10, VASP also relaxed the states that are stable or nearly so in a larger supercell, of 114 atoms whose images lie 13.8 Å apart, and corrected them likewise. That changed their energies by −0.04 eV at +1, 0.00 eV at 0 and +0.03 eV at −1. In that cell they and the perfect crystal were last relaxed with four k-points in place of one, which by itself changed their energies by up to 0.01 eV, except that a state with a trapped or a widely spread carrier kept one, and takes that change from a state without it. The results include those changes, while the structures are the first cell's. Any other charge takes the change of the nearest one that was repeated. Counting from the valence-band top, the first cell alone gave (0/−1) shallow, about 0.086 eV from the valence-band top by a hydrogen-like model.", "The level (0/−1) is shallow: no deeper state of its hole was found by a search that began in PBEsol, and a hydrogen-like model with a calculated band mass of 0.74 free-electron masses binds it by roughly 0.086 eV.", "At a charge of −1, it has 3 Mo at 2.74 Å and 9 S at 3.20 to 3.30 Å, where S had 3 Mo at 2.40 Å and 6 S at 3.17 Å, and lies 0.4 Å off the site.", "With the Fermi level at the valence-band top, the formation energy is 1.73 eV at a charge of +1. By these runs that charge is never stable, and in a larger cell the defect may not keep it.", "With the Fermi level less than 0.12 eV below the conduction-band bottom its energy is below zero, so it would form until it had pushed the Fermi level back.", "The supercell's shape and volume were held, and the strain around this Sb reaches its images, so the formation energies may be too high or too low.", "The chemical potentials rest on energies at 0 K in r²SCAN+rVV10, by our DFT code, of the elements, the host and any competing phases, each relaxed within its symmetry and searched for lower magnetic states in small cells. Those phases were picked from lists of known and predicted crystals by earlier calculations and learned potentials' estimates, so one may have been missed. Unmeasured cells that seem to be only the host with a little of the guest weren't counted."], "on HSE06": ["Our DFT code then relaxed the perfect cell and three of the defect's structures in HSE06, on the same lattice but without dispersion forces. The perfect cell's atoms moved by up to 0.02 Å, which gained 0.14 eV, and the defect's structures were given the same moves beforehand. The valence-band top and the gap of 1.35 eV are HSE06's by our DFT code for the crystal's own cell, whose atoms were relaxed likewise, but on a k-mesh and with its symmetry kept. That narrowed the gap by 0.13 eV.", "At each structure's end our DFT code searched for a lower electronic state, with the net spin free. The atoms were held in that search, so it can miss a state that is lower only once they have moved. For the states that count it found none more than 0.03 eV lower.", "With r²SCAN+rVV10, VASP also relaxed the states that are stable or nearly so in a larger supercell, of 114 atoms whose images lie 13.8 Å apart, and corrected them likewise. That changed their energies by −0.04 eV at +1, 0.00 eV at 0 and +0.03 eV at −1. In that cell they and the perfect crystal were last relaxed with four k-points in place of one, which by itself changed their energies by up to 0.01 eV, except that a state with a trapped or a widely spread carrier kept one, and takes that change from a state without it. HSE06 wasn't run in that cell, and its energies at those charges are given the same changes. Any other charge takes the change of the nearest one that was repeated.", "As the Fermi level rises through the gap, the defect's charge goes from 0 to −1. (0/−1) is shallow: no deeper state of its hole was found, and a hydrogen-like model with a calculated band mass of 0.74 free-electron masses binds it by roughly 0.086 eV. No positive state was found to be stable in the gap (though the crossing (+1/−1) lies only 0.10 eV inside the valence band).", "Counting from the valence-band top, the study from r²SCAN+rVV10's energies, in HSE06's gap of 1.48 eV on r²SCAN's structure, has (0/−1) shallow, about 0.086 eV from the valence-band top by a hydrogen-like model.", "At a charge of −1, it has 3 Mo at 2.70 Å and 6 S at 3.21 Å, where S had 3 Mo at 2.39 Å and 6 S at 3.17 Å, and lies 0.3 Å off the site.", "The defect's own relaxation in HSE06 gained 0.00 eV at +1, 0.00 eV at 0 and 0.01 eV at −1.", "A shallow level's depth isn't the hybrid's own, since the model takes the mass and permittivity that the study in r²SCAN used."], "on DD-RSH-CAM": ["Our DFT code then relaxed the perfect cell and three of the defect's structures in DD-RSH-CAM, on the same lattice but without dispersion forces. The perfect cell's atoms moved by up to 0.02 Å, which gained 0.14 eV, and the defect's structures were given the same moves beforehand. The valence-band top and the gap of 1.38 eV are DD-RSH-CAM's by our DFT code for the crystal's own cell, whose atoms were relaxed likewise, but on a k-mesh and with its symmetry kept. That narrowed the gap by 0.11 eV. DD-RSH-CAM's share of exact exchange falls from 100% at short range to 8% at long range, which is the inverse of the crystal's electronic permittivity, and is half way between at 0.3 Å. Where a band edge is made of d levels whose shell isn't full, DD-RSH-CAM's gap can be far too wide: by 1 to 3 eV in the monoxides from MnO to NiO (Liu et al., 2020, J. Phys.: Condens. Matter 32, 015502). In our tests it is 0.7 eV too wide in TiO₂, whose shell is empty, and in LiCoO₂, whose cobalt has no moment, it is 6.5 eV where HSE06 gives 4.2.", "At each structure's end our DFT code searched for a lower electronic state, with the net spin free. The atoms were held in that search, so it can miss a state that is lower only once they have moved. For the states that count it found none more than 0.03 eV lower.", "With r²SCAN+rVV10, VASP also relaxed the states that are stable or nearly so in a larger supercell, of 114 atoms whose images lie 13.8 Å apart, and corrected them likewise. That changed their energies by −0.04 eV at +1, 0.00 eV at 0 and +0.03 eV at −1. In that cell they and the perfect crystal were last relaxed with four k-points in place of one, which by itself changed their energies by up to 0.01 eV, except that a state with a trapped or a widely spread carrier kept one, and takes that change from a state without it. DD-RSH-CAM wasn't run in that cell, and its energies at those charges are given the same changes. Any other charge takes the change of the nearest one that was repeated.", "As the Fermi level rises through the gap, the defect's charge goes from 0 to −1. (0/−1) is shallow: no deeper state of its hole was found, and a hydrogen-like model with a calculated band mass of 0.74 free-electron masses binds it by roughly 0.086 eV. No positive state was found to be stable in the gap (though the crossing (+1/−1) lies only 0.05 eV inside the valence band).", "Counting from the valence-band top, the study from r²SCAN+rVV10's energies, in HSE06's gap of 1.5 eV, has (0/−1) shallow, about 0.086 eV from the valence-band top by a hydrogen-like model.", "At a charge of −1, it has 3 Mo at 2.72 Å and 6 S at 3.21 Å, where S had 3 Mo at 2.39 Å and 6 S at 3.17 Å, and lies 0.4 Å off the site.", "The defect's own relaxation in DD-RSH-CAM gained 0.00 eV at +1, 0.00 eV at 0 and 0.00 eV at −1.", "A shallow level's depth isn't the hybrid's own, since the model takes the mass and permittivity that the study in r²SCAN used."]}, "run_times": ["HSE06 single point, with a search for lower states, in our DFT code (54 atoms): 192 s on 8 vCPUs (AMD EPYC).", "HSE06 relaxation, with a search for lower states, in our DFT code, 4 runs (54 atoms): 106 to 474 s each on 8 vCPUs (AMD EPYC, Intel Xeon).", "HSE06 band edges of the host in our DFT code (6 atoms): 6 s on 16 vCPUs (AMD EPYC).", "HSE06 relaxation of the host's own cell in our DFT code (6 atoms): 13 s on 8 vCPUs (AMD EPYC).", "HSE06 band edges of the host in our DFT code (6 atoms): 16 s on 8 vCPUs (Intel Xeon).", "DD-RSH-CAM single point, with a search for lower states, in our DFT code (54 atoms): 242 s on 8 vCPUs (AMD EPYC).", "DD-RSH-CAM relaxation, with a search for lower states, in our DFT code, 4 runs (54 atoms): 112 to 524 s each on 8 vCPUs (AMD EPYC, Intel Xeon).", "DD-RSH-CAM band edges of the host in our DFT code (6 atoms): 6 s on 16 vCPUs (AMD EPYC).", "DD-RSH-CAM relaxation of the host's own cell in our DFT code (6 atoms): 11 s on 8 vCPUs (AMD EPYC).", "DD-RSH-CAM band edges of the host in our DFT code (6 atoms): 17 s on 8 vCPUs (Intel Xeon).", "HSE06 single point of a reference in our DFT code, 2 runs (2 to 32 atoms): 18 to 44 s each on 8 vCPUs (AMD EPYC).", "r²SCAN+rVV10 single point, with a search for lower states, in our DFT code, 2 runs (54 atoms): 52 to 63 s each on 8 vCPUs (AMD EPYC).", "r²SCAN+rVV10 single point of a reference in our DFT code, 2 runs (2 to 32 atoms): 9 to 10 s each on 8 vCPUs (AMD EPYC, Intel Xeon)."]}